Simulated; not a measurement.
{"formula": "Li2CN2", "space_group": "I4/mmm", "property": "phonon spectrum", "method": {"name": "harmonic phonons by finite displacements in r²SCAN", "program": "The DFT code for the forces and phonopy 4.13 for the interpolation, with our own scripts for the force constants and sums", "known_error": "In our tests of r²SCAN on insulators without moments, the highest optical frequency at Γ, without any longitudinal shift, was typically 1.3% from the measured one (91 crystals) and the entropy at 298 K 1.2% (62), with nine in ten within about 6 and 4%, but one soft polar mode was 30% too low."}, "notes": ["The force constants are from frozen waves at 14 distinct wavevectors, on a superlattice that is at least 17 Å across.", "The LO–TO splitting is from Born charges and ε∞ found by perturbation theory with r²SCAN.", "The optical frequencies at Γ are without the shift of the longitudinal modes.", "The sums over the modes are given whether or not the crystal survives to each temperature, and leave out anharmonicity and thermal expansion.", "An instability between the calculated wavevectors could be missed, as could a weak one to a uniform strain.", "The Debye temperature is that of a Debye spectrum with the same mean frequency, and can lie far from the usual one, which rests on the sound waves.", "The dispersion's lines are in the reciprocal axes of the conventional cell, and run from Γ up to the wave that doubles the primitive cell. A point with * is interpolated, which is least sure for the lowest branches, and can make a real mode imaginary. At ζ = 0 the longitudinal modes have their shift for that direction.", "Wavevectors q are in the reciprocal axes of the conventional cell.", "The remaining notes are on the crystal's structure and ground state.", "The gap in r²SCAN is typically 20 to 30% too narrow, by our tests."], "caution": "The crystal's structure or ground state is in some doubt; see the notes after the results.", "structure": {"cell": {"a": 3.656, "c": 8.705}, "sites": [["Li", "4d", 0, 0.5, 0.25], ["C", "2a", 0, 0, 0], ["N", "4e", 0, 0, 0.141]], "relaxed_in": "r²SCAN", "starting_structure": "a measured one from the Crystallography Open Database"}, "values": {"has_imaginary_modes": false, "highest_frequency_cm-1": 2217, "optical_frequencies_at_gamma_cm-1": [290, 290, 308, 401, 401, 445, 502, 502, 685, 685, 1317, 2058], "highest_longitudinal_frequency_at_gamma_cm-1": 2215, "frequencies_at_zone_boundary_cm-1": {"q = (0, 0, 1)": [58, 58, 249, 249, 271, 295, 420, 420, 502, 502, 506, 684, 684, 1319, 2217], "q = (1/2, 0, 1/2)": [113, 185, 219, 284, 294, 371, 377, 446, 456, 460, 527, 683, 698, 1316, 2086], "q = (1/2, 1/2, 0)": [174, 229, 234, 296, 334, 334, 354, 358, 369, 542, 596, 692, 695, 1316, 2052]}, "dispersion_cm-1": {"(ζ, 0, 0)": {"ζ = 0": [0, 0, 0, 290, 290, 308, 401, 445, 502, 502, 523, 685, 715, 1317, 2058], "ζ = 1/4*": [56, 107, 138, 272, 326, 327, 414, 422, 487, 490, 524, 684, 710, 1317, 2057], "ζ = 1/2*": [129, 186, 217, 232, 332, 368, 379, 448, 454, 467, 517, 683, 699, 1317, 2085], "ζ = 3/4*": [129, 143, 234, 261, 279, 314, 428, 442, 449, 486, 507, 684, 692, 1317, 2164], "ζ = 1": [58, 58, 249, 249, 271, 295, 420, 420, 502, 502, 506, 684, 684, 1319, 2217]}, "(ζ, ζ, 0)": {"ζ = 0": [0, 0, 0, 290, 290, 308, 401, 445, 502, 502, 523, 685, 715, 1317, 2058], "ζ = 1/8*": [34, 55, 116, 295, 300, 316, 395, 433, 482, 508, 532, 686, 714, 1317, 2056], "ζ = 1/4*": [93, 109, 212, 301, 322, 332, 381, 401, 428, 521, 556, 688, 708, 1317, 2052], "ζ = 3/8*": [154, 160, 275, 285, 339, 341, 367, 368, 369, 536, 583, 691, 700, 1316, 2051], "ζ = 1/2": [174, 229, 234, 296, 334, 334, 354, 358, 369, 542, 596, 692, 695, 1316, 2052]}, "(0, 0, ζ)": {"ζ = 0": [0, 0, 0, 290, 290, 308, 401, 401, 502, 502, 581, 685, 685, 1317, 2215], "ζ = 1/4*": [15, 15, 91, 284, 284, 306, 404, 404, 503, 503, 571, 685, 685, 1319, 2215], "ζ = 1/2*": [33, 33, 177, 269, 269, 301, 411, 411, 503, 503, 546, 685, 685, 1321, 2215], "ζ = 3/4*": [51, 51, 244, 255, 255, 297, 417, 417, 502, 502, 519, 685, 685, 1320, 2216], "ζ = 1": [58, 58, 249, 249, 271, 295, 420, 420, 502, 502, 506, 684, 684, 1319, 2217]}}, "density_of_states": {"bin_width_cm-1": 200, "percent_of_modes": [14, 34, 25, 13, 0, 0, 7, 0, 0, 0, 6, 0]}, "mean_frequency_cm-1": 566, "mean_frequency_by_element_cm-1": {"Li": 409, "C": 864, "N": 574}, "debye_temperature_of_the_mean_frequency_K": 1087, "widest_gap_cm-1": 730, "branch_groups": [{"branches": 11, "range_cm-1": [0, 596], "kinetic_energy_percent": {"Li": 54, "N": 36}}, {"branches": 2, "range_cm-1": [683, 715], "kinetic_energy_percent": {"C": 61, "N": 37}}, {"branches": 1, "range_cm-1": [1315, 1321], "kinetic_energy_percent": {"N": 100}}, {"branches": 1, "range_cm-1": [2051, 2217], "kinetic_energy_percent": {"C": 70, "N": 30}}], "zero_point_energy_meV_per_atom": 105.3, "vibrational_free_energy_meV_per_atom": {"50 K": 105, "100 K": 104, "200 K": 99, "298 K": 87, "600 K": 22, "1000 K": -116}, "vibrational_entropy_J_per_K_mol_atoms": {"50 K": 0.6, "100 K": 2.6, "200 K": 8.4, "298 K": 14.0, "600 K": 27.1, "1000 K": 38.3}, "isochoric_heat_capacity_J_per_K_mol_atoms": {"50 K": 1.4, "100 K": 5.0, "200 K": 12.0, "298 K": 16.0, "600 K": 20.9, "1000 K": 23.0}, "isochoric_specific_heat_at_298_K_J_per_g_K": 1.49, "mean_on_site_force_constant_N_per_m": {"Li": 74, "C": 888, "N": 505}, "rms_displacement_along_one_axis_at_298_K_Å": {"Li": 0.128, "C": 0.106, "N": 0.119}, "rms_displacement_along_one_axis_at_0_K_Å": {"Li": 0.084, "C": 0.06, "N": 0.066}, "rms_displacement_by_axis_at_298_K_Å": {"Li": {"c": 0.141, "perpendicular to c": 0.121}, "C": {"c": 0.11, "perpendicular to c": 0.104}, "N": {"c": 0.11, "perpendicular to c": 0.123}}}, "measured": ["Measured: highest zone-centre phonon 2035 cm⁻¹ (powder, diffuse-reflectance FTIR)."], "ground_state": {"method": "r²SCAN", "program": "dft", "energy_above_hull_meV_per_atom": 0, "magnetic_order": "none"}, "notes_on_the_results": {"notes": ["The zone's boundary is listed only where a wave doubles the cell. The softest mode there has 69% of its kinetic energy on N and 31% on Li, and moves the atoms mostly perpendicular to c.", "The remaining notes are on the crystal's structure and ground state.", "Learned potentials relaxed some other structures of this formula and put them higher, and DFT didn't calculate them, so one may still be lower."]}, "run_times": {"this_property": ["r²SCAN single point, 30 runs: from 5 s (5 atoms, 288 k-points) to 18 s (15 atoms, 96 k-points) on 4 vCPUs (AMD EPYC), summing to 6.0 min.", "r²SCAN single point, 33 runs (30 atoms, 48 k-points): 8 to 16 s each on 16 vCPUs (AMD EPYC), summing to 6.2 min.", "r²SCAN DFPT permittivity and Born charges with their ground state (5 atoms, 147 k-points, further k-points of its own for the field's response): 6 s on 4 vCPUs (AMD EPYC).", "phonopy, phonon spectrum and thermal properties from given force constants (5 atoms): 4 s on 4 vCPUs (AMD EPYC).", "phonopy, phonon density of states from given force constants (5 atoms): 4 s on 4 vCPUs (AMD EPYC).", "phonopy, phonon dispersion from given force constants (5 atoms): 2 s on 4 vCPUs (AMD EPYC).", "Together these used 2.1 vCPU-hours."]}}